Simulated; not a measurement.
{"material": "amorphous Sn₀.₉Mg₀.₁O₁.₉ on GaN", "family": "amorphous insulators on GaN and silicon carbide", "design": {"channel": "GaN", "host": "Sn", "guest": "Mg", "share": 0.1, "nitrogen": 0}, "what": "band alignment of amorphous Sn₀.₉Mg₀.₁O₁.₉ on GaN(0001)", "method": "The line-up is the mean of 10 stacks in r²SCAN, and the insulator's edges are the median of 5 vibrating cells in dielectric-dependent PBE0. All were quenched with the learned potential PET-MAD. The channel's edges are HSE06's, with spin–orbit coupling. The code is our DFT code, but for the channel's lattice and spin–orbit shift and the permittivity, which are VASP's. The interfaces are abrupt, with no interlayer. A stack has a gap if r²SCAN gives it over 0.3 eV at its one k-point. The others are averaged in, and the barriers are unsound if they are the majority. The optical permittivity is from r²SCAN in VASP.", "check_against_measurements": {"summary": "Barriers for holes were compared with 18 photoemission values from three groups, mostly of simple oxides on GaN. A change of insulator within one group's values was 0.63 eV off, against 1.03 eV for predicting no change, but among the metal oxides alone it was hardly better than predicting no change. Barriers for electrons failed the same check (1.6 eV off, no better than no change), and oxynitrides, the interface's own dipole and the other properties are unchecked.", "properties": {"barrier for holes": {"bar": "missed, with an error in a change of 0.63 eV, where 0.5 was allowed and predicting no change gives 1.03", "least_change_taken_as_resolved": "0.65 eV"}}, "failed": {"barrier for electrons": "an error in a change of 1.63 eV, against a bar of 0.50 and 1.60 for predicting no change"}}, "known_limit": "Against 12 measured cases on GaN and SiC, ten of this method's conduction edges were within about 0.8 eV, as often high as low. MgO's was about 3 eV too low, and that of an oxide of Al and Ti 1.5 eV too high. So a change in the barrier for electrons between insulators was no better than predicting none.", "caveats": ["By our own rule, a cell is partly crystallised if its cations' strongest Bragg peak is over half a perfect crystal's. Glassy ones have 0.15 to 0.4 of it, and some lie between.", "The hybrid's gaps of these glasses can miss those of real films by about 2 eV either way. Silica's is 9.9 eV against a measured 8.9 (Afanas'ev and Stesmans, 2000), and MgO's barriers on GaN are 2.3 eV for holes and 0.1 for electrons, against a measured 1.2 and 2.8 (Supardan and colleagues, 2019)."], "percent_of_stacks_with_a_gap": 100.0, "channel_gap_ev": 3.154, "values": {"electron_barrier_ev": -1.107, "hole_barrier_ev": 1.122, "insulator_gap_ev": 3.169, "density_g_cm3": 5.898, "optical_permittivity": 3.928}, "standard_errors_of_sampling": {"electron_barrier_ev": 0.126, "hole_barrier_ev": 0.123, "insulator_gap_ev": 0.065, "density_g_cm3": 0.092, "optical_permittivity": 0.065}, "partly_crystallised_but_counted_with_the_rest": {"stacks": "0 of 10", "cells_of_the_glass": "0 of 5"}, "definitions": "The barrier for holes is the channel's valence edge less the insulator's, and that for electrons is the insulator's conduction edge less the channel's. By our own rule, the glass's valence edge passes over one filled level for every 20 anions, which in oxides usually puts it 0.2 to 0.7 eV under the highest, and with nitrogen can put it further. Its conduction edge passes over up to as many empty levels that are spread over fewer than ten atoms.", "run_times": ["r²SCAN and HSE06 on the channel's crystal in our DFT code (4 atoms): 11 s on 16 vCPUs (Intel Xeon).", "melt, quench and vibrations of the glass with PET-MAD, 6 runs (113 atoms): 1,860 to 3,031 s each on 4 vCPUs (AMD EPYC).", "r²SCAN relaxation of the glass in our DFT code, 5 runs (113 atoms): 324 to 1,145 s each on 16 vCPUs (Intel Xeon).", "levels of the glass in our DFT code, once with HSE06 and twice with dielectric-dependent PBE0, 5 runs (113 atoms): 511 to 1,048 s each on 16 vCPUs (Intel Xeon).", "r²SCAN relaxation of the glass in our DFT code, with no result: 767 s on 16 vCPUs (Intel Xeon).", "melt and quench of the insulator on the channel with PET-MAD, 10 runs (293 atoms): 598 to 2,781 s each on 16 vCPUs (AMD EPYC, Intel Xeon).", "r²SCAN relaxation of the stack in our DFT code, 10 runs (383 atoms): 411 to 1,651 s each on 16 vCPUs (Intel Xeon)."]}